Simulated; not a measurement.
{"formula": "KSrPuBr6", "space_group": "P-31c", "property": "orbital make-up of the electronic states", "method": {"name": "r²SCAN+U (U = 1 eV on Pu), with Löwdin's projections of the states", "program": "dft", "known_error": "We haven't tested it with a U on an f shell, and without a U another choice of orbitals often changes a share by 10 to 60% of itself, and typically moves a centre by 0.1 eV, or by 0.3 for an early metal's d and 0.7 for a metal's p."}, "notes": ["The DFT code projects the states on free atoms' orbitals, made orthogonal by Löwdin's method, and our own script averages over energy, so counts and shares are approximate.", "A shell's centre is the mean energy of the middle 80% of its filled states, over all its element's atoms, and its marks are the means around their 10% and 90% points. Its count includes its share of the bonds, so a formally empty shell has one too.", "Energies are from the valence-band top, and states are counted down to −12 eV, or −17 for K 3p, Pu 6d and Br 4p. A shell may have gaps between its marks, so its centre is a mean and needn't be a level. Weight in a distant band can pull a mark far out, and the centre too.", "The U lowers the filled states of the shell that it acts on and raises the empty ones, so these figures depend on its size.", "In reality the 5f states of Pu are much changed by spin–orbit coupling and by correlation, which are left out, so their figures are only a rough guide.", "The shares of the highest filled and the lowest empty state are means over any states that are degenerate with them. Those within 0.3 eV can differ, since a flatter band nearby can outweigh that state.", "The rest of the states lies in shells that aren't named, such as most elements' outer s, or in no orbital, as between the atoms. Most metals' empty p shells aren't projected on, so their neighbours' counts and shares take in part of that weight.", "The empty d shell of Sr is projected on for the shares, and not for the counts.", "The d shells of Sr and Pu are wide enough to take in part of the neighbours' states, so their weight in the filled states can be too high.", "These states are calculated without spin–orbit coupling, which would split Br 4p.", "The remaining notes are on the crystal's structure and ground state.", "With spin–orbit coupling a gap in r²SCAN+U is usually too narrow, so it needn't be nearer the real one than the gap without.", "r²SCAN+U can choose the wrong magnetic order, or give one to a crystal that really has none."], "caution": "The crystal's structure or ground state is in some doubt; see the notes after the results.", "values": {"filled_shells": {"K 3p": {"electrons_per_atom": 6.0, "centre_eV": -12.74, "lower_mark_eV": -12.8, "upper_mark_eV": -12.7}, "Pu 6d": {"electrons_per_atom": 1.9, "centre_eV": null, "lower_mark_eV": null, "upper_mark_eV": -1.9}, "Pu 5f": {"electrons_per_atom": 5.2, "centre_eV": -0.56, "lower_mark_eV": -1.9, "upper_mark_eV": 0.0}, "Br 4p": {"electrons_per_atom": 5.5, "centre_eV": -1.94, "lower_mark_eV": -2.8, "upper_mark_eV": -1.2}}, "shares_within_0.3_eV_of_the_valence_band_top_percent": {"Pu 5f": 88, "Br 4p": 11, "the rest": 1}, "shares_within_0.3_eV_of_the_conduction_band_bottom_percent": {"Pu 5f": 92, "Br 4p": 6, "the rest": 1}, "shares_of_the_highest_filled_state_percent": {"Pu 5f": 98, "Br 4p": 1}, "shares_of_the_lowest_empty_state_percent": {"Pu 5f": 93, "Br 4p": 4, "Sr 4d": 1, "the rest": 1}, "other_spins_edge_below_the_valence_band_top_eV": 1.1, "other_spins_edge_above_the_conduction_band_bottom_eV": 1.71, "top_and_bottom_have_opposite_spins": false}, "structure": {"cell": {"a": 7.738, "c": 13.742}, "sites": [["K", "2b", 0, 0, 0], ["Sr", "2c", "1/3", "2/3", 0.25], ["Pu", "2d", "2/3", "1/3", 0.25], ["Br", "12i", 0.0157, 0.3685, 0.6309]], "relaxed_in": "r²SCAN+U (U = 1 eV on Pu)", "starting_structure": "a calculated one from the Alexandria database"}, "ground_state": {"method": "r²SCAN+U", "program": "dft", "energy_above_hull_meV_per_atom": 20, "magnetic_order": "ferromagnetic", "kind_of_order_is_decided_in_this_method": false}, "notes_on_the_results": {"notes": ["Part of Pu 6d lies far down, among the s bands, which pull its lower mark down to −14.1 eV, and can pull its centre too, which comes out at −4.56 eV, so neither is given as a value.", "The highest energy at which K 3p holds most of the states is −12.72 eV, and the next band begins 9.45 eV above that.", "The remaining notes are on the crystal's structure and ground state.", "The ground state's moments on plutonium are the spins alone, without the orbital moments that spin–orbit coupling brings. The real moments on plutonium, and their order, may be quite different, or they may vanish.", "The magnetic order is undecided, since the lowest states are too close to rank with confidence. The spins lie 7.7 Å or more apart and hardly couple, so they would be paramagnetic at all but the lowest temperatures.", "An order of the f orbitals strains the crystal by up to 0.3% and shifts atoms by up to 0.01 Å, which is averaged out in the structure that is given.", "The electrons with a U may settle in several states, and this is the lowest that a search found in this cell."]}, "run_times": {"this_property": ["r²SCAN+U single point with density of states, 2 runs (18 atoms, 48 k-points, 324-point k-mesh for the density of states, spin-polarised): 4.5 to 4.8 min each on 16 vCPUs (Intel Xeon).", "Of these, the runs added for the analysis of the shells (methods run: r²SCAN+U) used 76 vCPU-minutes.", "Of these, the runs added for the analysis of the band edges (methods run: r²SCAN+U) used 71 vCPU-minutes.", "A calculation may also rest on runs that weren't added for it."]}}